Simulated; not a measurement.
{"formula": "Ca6Co3FeO12", "space_group": "C2", "property": "electronic permittivity and Born charges", "method": {"name": "HSE06 perturbation theory, with the ions held, on the structure from r²SCAN+U (U = 2.3 eV on Co and 2.5 eV on Fe), in its magnetic order", "program": "dft", "known_error": "In our tests of HSE06 on 15 magnetic insulators, beside four in which it gave no value or didn't finish, the electronic permittivity was typically 6% from the measured one, and no crystal's mean error was much over 10%, except in two compounds of Eu, whose values were 20 and 51% too high."}, "notes": ["The indices and the reflectance, at normal incidence, hold well below the gap and above the vibrations, and the polarisability is by Clausius and Mossotti's relation. A single permittivity is a mean over directions, and the single index and the reflectance follow from the mean electronic permittivity. The principal indices are listed lowest first, and the birefringence is their spread.", "Tensors have x along a and y in the plane of a and b, and a Born tensor is that of the atom at its site's listed position, with a row for each direction of the field. An element's sites are numbered in the structure's order.", "The structure's stability wasn't tested in HSE06.", "The remaining notes are on the crystal's structure and ground state.", "In our tests on oxides, the gap in r²SCAN with a U missed measured ones by 0.5 eV on average, and was about as often too wide as too narrow.", "r²SCAN+U can choose the wrong magnetic order, or give one to a crystal that really has none.", "With a U, an order of the d orbitals can distort a crystal far more than it really does."], "caution": "Some of these results are doubtful; see the notes after them.", "structure": {"cell": {"a": 8.673, "b": 9.051, "c": 6.288, "beta": 93.54}, "sites": [["Ca", "2a", 0, 0, 0], ["Ca", "2b", 0, 0.2401, 0.5], ["Ca", "4c", 0.1826, 0.5542, 0.6318], ["Ca", "4c", 0.1827, 0.6835, 0.1315], ["Co", "2a", 0, 0.3641, 0], ["Co", "4c", 0.2493, 0.3704, 0.2506], ["Fe", "2b", 0, 0.8705, 0.5], ["O", "4c", 0.0592, 0.7716, 0.7901], ["O", "4c", 0.0611, 0.4708, 0.2922], ["O", "4c", 0.124, 0.0347, 0.6589], ["O", "4c", 0.1242, 0.2054, 0.1598], ["O", "4c", 0.2201, 0.4341, 0.9613], ["O", "4c", 0.2226, 0.8048, 0.4597]], "relaxed_in": "r²SCAN+U (U = 2.3 eV on Co and 2.5 eV on Fe)", "starting_structure": "a calculated one from the Materials Project"}, "values": {"electronic_permittivity": 4.53, "refractive_index": 2.13, "principal_refractive_indices": [2.013, 2.014, 2.339], "birefringence": 0.327, "reflectance_below_the_gap": 0.13, "electronic_polarisability_Å3_per_formula_unit": 31.8, "electronic_permittivity_tensor": [[4.98, 0, 0.68], [0, 4.06, 0], [0.68, 0, 4.54]], "born_charges_e": [{"site": "Ca1", "mean": 2.64, "tensor": [[2.86, 0, -0.23], [0, 2.71, 0], [-0.5, 0, 2.34]]}, {"site": "Ca2", "mean": 2.58, "tensor": [[2.66, 0, -0.23], [0, 2.54, 0], [-0.48, 0, 2.55]]}, {"site": "Ca3", "mean": 2.61, "tensor": [[2.3, 0.11, -0.24], [0.25, 2.81, 0.28], [-0.07, 0.18, 2.71]]}, {"site": "Ca4", "mean": 2.56, "tensor": [[2.34, 0.11, -0.17], [-0.18, 2.76, -0.29], [-0.07, -0.16, 2.57]]}, {"site": "Co1", "mean": 3.23, "tensor": [[4.25, 0, 1.39], [0, 2.13, 0], [1.55, 0, 3.32]]}, {"site": "Co2", "mean": 1.71, "tensor": [[1.99, -0.03, 0.53], [-0.04, 1.39, 0.06], [0.38, 0.09, 1.76]]}, {"site": "Fe", "mean": 3.28, "tensor": [[4.36, 0, 1.66], [0, 2.12, 0], [1.68, 0, 3.36]]}, {"site": "O1", "mean": -2.15, "tensor": [[-2.56, -0.4, -0.07], [-0.32, -1.77, 0.29], [-0.19, 0.33, -2.11]]}, {"site": "O2", "mean": -2.08, "tensor": [[-2.39, 0.34, -0.03], [0.24, -1.83, -0.25], [-0.06, -0.33, -2.01]]}, {"site": "O3", "mean": -2.13, "tensor": [[-2.13, 0.23, -0.54], [0.17, -2.41, -0.02], [-0.49, 0.14, -1.86]]}, {"site": "O4", "mean": -2.13, "tensor": [[-2.01, -0.17, -0.42], [-0.01, -2.42, 0.16], [-0.55, 0.08, -1.95]]}, {"site": "O5", "mean": -2.13, "tensor": [[-2.32, -0.16, -0.11], [-0.33, -1.65, 0.29], [0.06, 0.31, -2.42]]}, {"site": "O6", "mean": -2.13, "tensor": [[-2.29, 0.05, -0.25], [0.21, -1.63, -0.38], [-0.14, -0.35, -2.49]]}]}, "ground_state": {"method": "r²SCAN+U", "program": "dft", "energy_above_hull_meV_per_atom": 11, "magnetic_order": "antiferromagnetic", "kind_of_order_is_decided_in_this_method": false}, "notes_on_the_results": {"notes": ["Where the gap without exact exchange is narrow or closed, as it is here, HSE06's electronic permittivity can be far off.", "The remaining notes are on the crystal's structure and ground state.", "The crystal's relaxation began in space group R32 with 22 atoms in the primitive cell, and didn't keep that symmetry."]}, "run_times": {"this_property": ["HSE06 single point (44 atoms, 20 k-points, spin-polarised): 56 min on 16 vCPUs (Intel Xeon).", "HSE06 DFPT permittivity and Born charges with their ground state (44 atoms, 20 k-points, further k-points of its own for the field's response, spin-polarised): 36 min on 32 vCPUs (Intel Xeon).", "Together these used 34 vCPU-hours."]}}